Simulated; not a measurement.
{"formula": "C10H10ClNO3", "space_group": "P2_1", "property": "refractive index and optical absorption", "method": {"name": "r²SCAN+rVV10 by independent particles, moved to HSE06's gap, without excitons, local fields, phonons or spin–orbit coupling", "program": "dft", "known_error": "In our tests on three crystals of molecules or rare-gas atoms the refractive index was 6 to 9% too high, partly because their relaxed cells are denser than the measured ones."}, "notes": ["Local fields, which are strong in a molecule or a molecular ion, would lower the index most along its bonds, and can halve the birefringence, though they hardly changed a carbonate's.", "The onsets rest on HSE06's gap, which is too narrow in such crystals, and leave out excitons, which lower a real edge and so take back much of that error, or reverse it. In our two tests, that gap lay 0.3 and 0.4 eV above the measured edge of absorption.", "Coordinates of k are in the reciprocal axes of the conventional cell.", "The remaining notes are on the crystal's structure and ground state.", "In a crystal of molecules, the gap in r²SCAN+rVV10 was typically 35 to 45% narrower than by G₀W₀ in our tests."], "values": {"refractive_index_at_long_wavelengths": 1.74, "electronic_permittivity": 3.02, "refractive_index_at_589_nm": 1.77, "refractive_index_at_589_nm_by_polarisation": {"at 38° from a": 1.67, "along b": 1.7, "at 38° from c": 1.94}, "birefringence_at_long_wavelengths": 0.237, "birefringence_at_589_nm": 0.266, "abbe_number": 27, "onset_of_direct_absorption_at_1_per_μm_eV": 4.58, "onset_above_band_gap_eV": 0.03, "onset_of_direct_absorption_at_10_per_μm_eV": 4.77, "direct_absorption_at_589_nm_per_μm": 0, "efficiency_of_an_ideal_solar_cell_0.5_μm_thick_by_direct_absorption_percent": 0.0}, "structure": {"cell": {"a": 5.64, "b": 7.976, "c": 10.364, "beta": 89.81}, "sites": [["C", "2a", -0.0031, -0.0058, 0.4316], ["C", "2a", 0.0676, 0.2817, 0.8528], ["C", "2a", 0.0562, 0.0791, 0.3185], ["C", "2a", 0.1467, 0, 0.5375], ["C", "2a", 0.1632, 0.7174, 0.8536], ["C", "2a", 0.2327, 0.4303, 0.8299], ["C", "2a", 0.2699, 0.1666, 0.3098], ["C", "2a", 0.3419, 0.4983, 0.9549], ["C", "2a", 0.3573, 0.0895, 0.5282], ["C", "2a", 0.4212, 0.1718, 0.4151], ["H", "2a", -0.0248, 0.7209, 0.239], ["H", "2a", 0.0983, 0.8298, 0.1055], ["H", "2a", 0.0975, 0.9387, 0.627], ["H", "2a", 0.1689, 0.426, 0.5612], ["H", "2a", 0.1635, 0.0556, 0.9025], ["H", "2a", 0.2425, 0.458, 0.0399], ["H", "2a", 0.316, 0.2305, 0.221], ["H", "2a", 0.3716, 0.3978, 0.7603], ["H", "2a", 0.413, 0.7397, 0.59], ["H", "2a", 0.4718, 0.968, 0.0345], ["O", "2a", 0.0975, 0.8611, 0.8334], ["O", "2a", 0.1766, 0.1682, 0.9387], ["O", "2a", 0.3216, 0.6791, 0.9447], ["N", "2a", 0.1008, 0.5778, 0.7868], ["Cl", "2a", 0.4555, 0.6005, 0.3388]], "relaxed_in": "r²SCAN+rVV10", "starting_structure": "a measured one from the Crystallography Open Database"}, "ground_state": {"method": "r²SCAN+rVV10", "program": "dft", "energy_above_hull_meV_per_atom": 261, "magnetic_order": "none"}, "notes_on_the_results": {"notes": ["Every transition is moved up by 0.89 eV, which makes the least direct gap 4.56 eV, as in HSE06. That is also its band gap, to within 0.02 eV.", "The transition across r²SCAN+rVV10's least direct gap, at a point near k = (0.44, 0, −0.46), is weak: its Kane energy 2|p|²/m is 0.24 eV, as a mean over polarisations. The first transition at that point whose mean Kane energy is 1 eV or more lies 0.19 eV higher.", "Some polarisation reaches 1 per μm at 4.56 eV, and at 4.65 eV all of them do, a spread of 0.09 eV. The first polarisation lies at 14° from a and the last at 14° from c, 90° apart.", "Up to 12 eV, the mean ε₂, smoothed by 0.1 eV, has 5 peaks, of which the lowest in energy and the most prominent are 3.6 at 5.1 eV, 3.4 at 6.2 eV, 1.6 at 8.4 eV and 2.7 at 10.3 eV.", "The remaining notes are on the crystal's structure and ground state.", "Its volume ends 8% smaller than in the measured structure from which it began. The calculation leaves out thermal and zero-point expansion."]}, "run_times": {"this_property": ["HSE06 single point with band energies (50 atoms, 18 k-points, bands at 8 k-points): 37 s on 16 vCPUs (AMD EPYC).", "r²SCAN+rVV10 single point with independent-particle optics (50 atoms, 40 k-points, 197 bands, k·p interpolation between the k-points): 45 s on 16 vCPUs (AMD EPYC).", "r²SCAN+rVV10 single point with independent-particle optics (50 atoms, 40 k-points, 1 k-point for the optics, 74 empty bands): 32 s on 16 vCPUs (AMD EPYC).", "Together these used 30 vCPU-minutes."]}}